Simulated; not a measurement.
{"film": "amorphous In–Ga–Zn oxide (In:Ga:Zn = 5:1:6)", "defect": "one H in an oxygen vacancy", "series": "Single H atoms in oxygen vacancies in amorphous In–Ga–Zn oxide (In:Ga:Zn = 5:1:6), from site to site", "method": "Plane-wave PAW DFT in our DFT code, at the one k-point (¼, ¼, ¼) and at the film's own fixed lattice. r²SCAN found the structures, with the middle of a smooth cutoff at 330 eV in the searches and then at 540 eV. HSE06, DD-PBE0 and HISS are single points at those structures, at 510 eV. DD-PBE0 has 1/ε∞ = 0.256 of exact exchange, by the film's calculated ε∞, and HISS is a double range-separated hybrid. An even number of electrons was relaxed without spin, and then tested for a lower magnetic state in r²SCAN, but in the hybrids only at saddles with a narrow gap. \"HSE06, relaxed\" is no single point, but has each structure converged again in HSE06. At each charge DFT relaxed starting structures about the site, and for a full shell that stayed there a learned potential proposed more. The lowest form at the site was taken, which needn't be the lowest in the cell. Where hops were searched, it then settled, step by step, into any lower minimum that it reaches with its electrons kept, either over less than 0.2 eV or, if that minimum is no hop away, by a way no higher than its lowest hop. Values are for the settled form unless they say otherwise. Only forms with the H on metal were searched, and a hydroxyl beside trapped electrons may lie lower. Further electrons count as the defect's if a metal within 4.2 Å of the H has a good share of them, so their trap may be a new bond beside it. Some starts at −1 moved metals or an O by 1 to 3 Å to make room for one, and how fast such a form arises is unknown. The learned potential followed up only the first round of those starts, and only where that gave a new or lower form. A formation energy has the Fermi level at the conduction edge, counts O from ½O₂ and H from ½H₂ at rest, and has Kumagai and Oba's correction for a charge's images. A level (q/q′) is the Fermi level at which those charges tie. Levels are counted from the same method's conduction edge in the perfect cell, with its atoms at rest, so a negative one is in the gap and a positive one in the band. That edge is at Γ, from a 2×2×2 mesh. Electrons that spread over more than a quarter of the atoms are the band's, and give no value. Atoms' shares and charges, lengths and harmonic wavenumbers are r²SCAN's. A free energy adds the ideal gas and three modes for each atom that comes or goes, and no other change in the film's vibrations or edges. To see whether the glass itself had relaxed, each full shell's form was undone, with any missing O put back in the best of up to 25 holes. A form one hop away wasn't, and may include such a gain. It's the end of one of the lowest few hops, and others may end lower. In, Ga and Zn count as bonded to O within 2.65, 2.35 and 2.5 Å, and to H within 2.45, 2.2 and 2.25. A bond to O is broken or made if it passes that by 0.15 Å on both sides. Coordinates are in Å from the O, the vacant site, the H or the middle of two H.", "film's_making": "The film is modelled by 7 cubic, periodic and stoichiometric cells of 162 atoms, with no surface and no hydrogen of their own. A learned potential cooled each from a melt, at 10 K/ps from 1,900 to 700 K, at no pressure. 1 more of this film's cells was dropped for beginning to crystallise. r²SCAN relaxed the cells to zero pressure, though a cube keeps a shear stress of about 1 GPa, and aged them: it put a vacancy (neutral, and +2) or a proton at each O, or a hydride beside each metal atom, relaxed, undid that and relaxed again, and kept any form that was over 0.04 eV lower with no O–O or metal–metal bond. A wider search can still find lower ones. A sputtered or ALD film isn't made so, and its structure may differ.", "known_errors": "At 34 sites r²SCAN's search was repeated with twice the effort and another seed. Of their 60 forms, 49 kept their energy within 0.05 eV. Seven came out lower, by up to 0.4 eV (about 30% of r²SCAN's gap), and four higher, by up to 0.75. Forms in five compositions were relaxed again in cells eight times as large, in r²SCAN at the lower cutoff and with no new search. Some bare vacancies then gave their electrons to the band, and fell by 0.4 to 1.5 eV (30% of r²SCAN's gap or more), so the small cell can hold forms that a film wouldn't. They were all three neutral ones whose filled level lay within 0.3 eV of the conduction edge, three of 13 from there to 0.7, and seven of nine at +1 within 0.6, but none of 13 deeper forms. With electrons kept at the defect, 39 levels moved by 0.05 eV (root mean square; 4% of that gap), and 81 formation energies by 0.06, but 20 others, in which more than five atoms move over 0.5 Å, by 0.18 (15%). At the same structures, 16 r²SCAN levels differed in VASP by 0.04 eV, and 40 formation energies by 0.07 (root mean squares; 3 and 5% of the gap). From each method's conduction edge, 29 levels lay on average 0.57 eV higher in r²SCAN than in the RPA with G₀W₀'s edge, and 0.40 higher in HSE06 (19 and 14% of G₀W₀'s gap). DD-PBE0's and HISS's differed from the RPA's by 2 and 5% of it (root mean squares), though their gaps are 17% wider. Those tests were made before starts that rearrange the film were added at −1. With about twice the starts, that form's energy then stayed within 0.05 eV at 11 of 16 sites, fell at two, by up to 0.7 eV (about half of r²SCAN's gap), and rose at three, by up to 0.5. In cells eight times as large, 20 forms with two electrons trapped beside one H were relaxed again too. Five of the nine whose filled level lay over r²SCAN's conduction edge or within 0.3 eV of it gave them to the band, but none of 11 deeper ones. With their electrons kept, their levels moved by 0.05 eV (root mean square; 3% of r²SCAN's gap). ", "lab_check": "We found no measured thermodynamic level or formation energy of this defect in an amorphous film, so those and their trends with composition are unchecked. In crystalline ZnO, r²SCAN makes H on an O site a shallow donor, as is observed. Five of hydrogen's harmonic wavenumbers in crystalline ZnO and In₂O₃ were 5.3% from measured ones in r²SCAN (root mean square, with the stretches' anharmonicity taken out), which just misses our bar of 5%. This defect's two were 8% low and 5% high. HSE06's gap of amorphous InGaZnO₄ is 21% under measured ones, and DD-PBE0's and HISS's are 8 to 9% over.", "cell": {"atoms": "In30 Ga6 Zn36 O90", "side_Å": 12.75, "film's_density_g/cm³": 6.14}, "site": "cell 4, site 115 (InGaZn2), an O that was chosen at random, apart from its cell's others", "that_O_in_the_perfect_film": {"its_metals_(and_how_many_O_each_has)": "Ga at 1.85 Å (5 O), Zn at 2.00 Å (5 O), In at 2.09 Å (5 O), Zn at 2.11 Å (4 O)", "Bader_charge_e": -1.31, "electron's_potential_energy_over_the_mean_at_O_eV": -0.22, "atoms_within_3.5_Å_xyz": "O 0.00 0.00 0.00; Ga 1.73 0.57 0.37; Zn -1.23 1.52 0.42; In -0.54 -0.49 -1.95; Zn -0.74 -0.81 1.80; O 0.69 2.29 0.96; O 2.33 -1.28 0.49; O -2.42 0.00 1.26; Zn 0.98 -2.61 -0.04; O -0.57 -2.54 -1.20; O 2.55 1.22 -1.11; O -0.42 -2.66 1.56; O -2.57 -0.43 -1.87; O 0.18 0.08 3.25; O -0.30 1.42 -3.01; O -2.02 2.54 -1.12; O 2.74 0.90 1.99"}, "cell's_gap_eV": {"r²SCAN": 1.13, "HSE06": 2.22, "DD-PBE0": 2.97, "HISS": 3.11, "HSE06, relaxed": 2.28}, "calculated_static_permittivity_in_the_correction": 13.6, "charges": [{"charge": "+1", "starting_structures": "28", "hydrogen_is": "H on metal", "hydrogen": [{"nearest_O_Å": 2.404, "its_metals": "Ga at 1.83 Å (4 O), In at 1.87 Å (4 O), Zn at 2.03 Å (4 O)", "Bader_charge_e": -0.48}], "from_the_chosen_site_Å": 0.31, "film's_change": {"furthest_move": "Zn by 1.05 Å", "move_over_0.5_Å": "2 Zn", "bonds_broken": "1 In–O and 1 Zn–O", "bonds_made": "2 Zn–O"}, "atoms_within_3.5_Å_xyz": "H 0.00 0.00 0.00; Ga 1.64 0.49 0.64; In -0.60 -0.54 -1.69; Zn -1.35 1.31 0.76; O 0.52 2.03 1.18; O 2.13 -1.31 0.79; O -0.67 -2.59 -0.91; O 2.42 1.21 -0.83; Zn 0.83 -2.70 0.32; O -2.35 -0.16 1.64; O -0.36 1.36 -2.74; O -2.64 -0.52 -1.54; O -2.08 2.35 -0.79; Zn -1.13 -1.14 2.85; O -0.59 -2.66 1.83; O 0.78 -1.35 -3.01; Zn 1.59 1.69 -2.59", "H's_wavenumbers_cm⁻¹": [1496, 845, 737], "formation_energy_eV": {"r²SCAN": 2.81, "HSE06": 2.88, "DD-PBE0": 3.22, "HISS": 3.61, "HSE06, relaxed": 2.9}, "of_which_the_images'_correction_in_r²SCAN_eV": 0.12, "a_lower_form_one_hop_away": {"hop": "from H on metal to a hydroxyl", "barrier_in_r²SCAN_eV": 1.6, "formation_energy_eV": {"r²SCAN": 2.46, "HSE06": 2.56, "DD-PBE0": 2.91, "HISS": 3.48, "HSE06, relaxed": 2.58}}, "to_add_for_a_free_energy_eV": {"for its O, against 0.2 bar of O₂": {"100 °C": -0.4}, "for its H, against 0.05 bar of H₂": {"100 °C": 0.31}, "note": "Those two gases can't be in equilibrium together. In H₂, water sets a far lower potential for O, which wasn't calculated."}}, {"charge": "0", "starting_structures": "5, of which 5 gave electrons to the conduction band", "no_form": "r²SCAN found none here, and the hybrids weren't tried."}, {"charge": "−1", "starting_structures": "127, of which 93 gave electrons to the conduction band, 5 trapped their charge elsewhere in the film and 3 went to another place or bonding", "hydrogen_is": "H on metal", "hydrogen": [{"nearest_O_Å": 2.441, "its_metals": "Zn at 1.73 Å (4 O), Zn at 1.87 Å (3 O), In at 2.10 Å (5 O)", "Bader_charge_e": -0.48}], "trapped_electrons": {"of_the_highest_filled_level": "In with 4 O has 20% (and gains 0.67 e), Ga with 4 O has 15% (and gains 0.46 e)", "closest_of_those_metals": "In–Ga at 2.56 Å, against 3.10 in the perfect film"}, "from_the_chosen_site_Å": 0.35, "film's_change": {"furthest_move": "O by 1.48 Å", "move_over_0.5_Å": "1 O", "bonds_broken": "1 In–O", "bonds_made": "1 In–O and 1 Zn–O"}, "atoms_within_3.5_Å_xyz": "H 0.00 0.00 0.00; Zn -0.89 1.47 0.25; Zn -0.45 -0.72 1.67; In -0.10 -0.34 -2.07; O -2.16 0.04 1.13; O 1.10 2.14 0.66; O 1.87 0.29 -1.72; Ga 2.45 0.75 0.02; O -0.23 -2.42 -1.27; Zn 1.33 -2.48 -0.14; O 2.65 -1.13 0.42; O -0.08 -2.56 1.44; O -2.17 -0.35 -2.03; O 0.34 0.20 3.14; Zn -3.12 -0.81 -0.38; O -1.65 2.55 -1.24", "H's_wavenumbers_cm⁻¹": [1297, 1022, 777], "trapped_electrons'_Kohn–Sham_level_eV": {"r²SCAN": 0.05, "HSE06": -0.52, "DD-PBE0": -1.22, "HISS": -1.04, "HSE06, relaxed": -0.63}, "formation_energy_eV": {"r²SCAN": 5.31, "HSE06": 5.05, "DD-PBE0": 4.75, "HISS": 5.25, "HSE06, relaxed": 5.0}, "of_which_the_images'_correction_in_r²SCAN_eV": 0.09, "to_add_for_a_free_energy_eV": {"for its O, against 0.2 bar of O₂": {"100 °C": -0.4}, "for its H, against 0.05 bar of H₂": {"100 °C": 0.31}, "note": "Those two gases can't be in equilibrium together. In H₂, water sets a far lower potential for O, which wasn't calculated."}}], "level_(+1/−1)_from_the_conduction_edge_eV": {"r²SCAN": 1.25, "HSE06": 1.09, "DD-PBE0": 0.77, "HISS": 0.82, "HSE06, relaxed": 1.05}, "that_level_with_the_lower_forms_one_hop_away_eV": {"r²SCAN": 1.42, "HSE06": 1.25, "DD-PBE0": 0.92, "HISS": 0.88, "HSE06, relaxed": 1.21}, "stable_charge_at_the_conduction_edge,_before_any_hop": {"r²SCAN": "+1", "HSE06": "+1", "DD-PBE0": "+1", "HISS": "+1", "HSE06, relaxed": "+1"}, "those_methods_agree_on_it": true, "formation_energy_of_this_site's_vacancy_with_no_H,_before_any_settling_elsewhere,_by_charge_eV": {"+2": {"r²SCAN": 3.45, "HSE06": 3.78, "DD-PBE0": 4.46, "HISS": 5.02, "HSE06, relaxed": 3.82}, "0": {"r²SCAN": 3.4, "HSE06": 3.28, "DD-PBE0": 3.31, "HISS": 3.87, "HSE06, relaxed": 3.26}}, "energy_of_filling_it_from_H₂,_for_each_H,_with_electrons_at_the_conduction_edge_eV": {"from charge 0 to +1": {"r²SCAN": -0.6, "HSE06": -0.4, "DD-PBE0": -0.09, "HISS": -0.26, "HSE06, relaxed": -0.36}, "from charge +2 to +1": {"r²SCAN": -0.65, "HSE06": -0.9, "DD-PBE0": -1.24, "HISS": -1.41, "HSE06, relaxed": -0.91}}, "notes": ["At charge −1, in r²SCAN, the highest filled level lies over the conduction edge or within 0.3 eV of it, so in a larger cell the band may take its electrons.", "At charge −1, a start whose charge was trapped further off, and so doesn't count as this defect's, lay 0.6 eV lower in the search."], "note_on_the_runs": "A run of rough relaxations has up to four, with the time of all and the steps of the longest.", "run_times": ["rough r²SCAN relaxations of a search, in our DFT code, 15 runs (162 atoms): 65 to 363 s each on 8 vCPUs (AMD EPYC, Intel Xeon).", "relaxations with a learned potential, and not DFT, 2 runs (162 atoms): 6 to 9 s each on one shared H100.", "rough r²SCAN relaxations of a search, in our DFT code, 37 runs (162 atoms): 158 to 2,223 s each on 4 vCPUs (AMD EPYC, AMD EPYC 9755, Intel Xeon).", "r²SCAN relaxation and single point, in our DFT code, 4 runs (162 atoms): 182 to 594 s each on 8 vCPUs (AMD EPYC, AMD EPYC 9755, Intel Xeon).", "single points in HSE06, DD-PBE0, HISS, with the search for lower states, in our DFT code (162 atoms): 1,473 s on 16 vCPUs (Intel Xeon).", "HSE06 relaxation and single point, in our DFT code, 2 runs (162 atoms): 26 to 29 s each on one H100.", "single points in HSE06, DD-PBE0, HISS, with the search for lower states, in our DFT code, 2 runs (162 atoms): 36 to 39 s each on one H200.", "HSE06 relaxation and single point, in our DFT code, 2 runs (162 atoms): 19 s each on one H200.", "r²SCAN force constants by finite differences, in our DFT code, 3 runs (162 atoms): 149 to 303 s each on 8 vCPUs (AMD EPYC, AMD EPYC 9755).", "single points in HSE06, DD-PBE0, HISS, with the search for lower states, in our DFT code (162 atoms): 50 s on one H100.", "the molecule O₂ in each method, in our DFT code (2 atoms): 66 s on one H200.", "the molecule H₂ in each method, in our DFT code (2 atoms): 73 s on one H200.", "rough r²SCAN relaxations of a search, in our DFT code (162 atoms): 12 s on one H200.", "r²SCAN relaxation and single point, in our DFT code (162 atoms): 12 s on one H200.", "single points in r²SCAN, HSE06, DD-PBE0, HISS, with the search for lower states, in our DFT code (162 atoms): 144 s on one H200.", "single points in HSE06, with the search for lower states, in our DFT code (162 atoms): 42 s on one H200."]}